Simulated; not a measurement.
{"material": "amorphous HfO₂ on GaAs", "family": "amorphous oxides melted in DFT on cubic channels", "design": {"channel": "GaAs", "host": "Hf", "guest": null, "share": 0.4, "nitrogen": 0}, "what": "one periodic stack of amorphous HfO₂ and GaAs(001), with two interfaces", "formula": "Ga48Hf42As40O96", "method": "A stack is periodic, with two abrupt interfaces on GaAs(001), and has no native oxide, interlayer, hydrogen or fixed charge. Both of the channel's faces end in Ga. The insulator has just enough extra anions to take the electrons of the faces' cut bonds. The insulator was first melted and quenched between the faces by the learned potential PET-MAD. It was melted again by Langevin dynamics in r²SCAN (420 eV, Γ point, steps of 3 fs, every mass set to 25 u), for 3.6 ps at 4500 K, and cooled over 8.1 ps. The channel was held as the potential had left it, and its outer three planes were freed below 1100 K. Then r²SCAN relaxed it for up to about eight steps at one k-point, with the channel's inner planes held, and lined up the two sides by the potentials at their atoms. The insulator's edges are medians over 6 cells of the glass alone, which PET-MAD quenched and r²SCAN relaxed. They are from PBE0 with 1/ε∞ of exact exchange, in one snapshot of PET-MAD's zero-point and 300 K vibrations. The channel's edges are HSE06's at r²SCAN's lattice, with the valence edge raised as spin–orbit coupling raises r²SCAN's. The code is our DFT code, but for the channel's lattice and spin–orbit shift and the glass's ε∞, which are VASP's.", "check_against_measurements": {"summary": "This method failed its check, on eight pairs whose measured values were already known, all by internal photoemission in one group. The insulator's conduction edge over the channel's valence edge was 0.46 eV off about its mean miss (root mean square), where 0.35 was asked. The same stacks gave about 0.6 without the DFT melt, and one value for every pair would give 0.22. The edge lay 0.4 eV too low on silicon, on average, with ZrO₂'s 0.9 eV too low, and 0.4 eV too high on Ge and GaAs. Barriers for holes weren't scored. The channel's gap, which the barrier for electrons subtracts, is unchecked, as are the density, the permittivity and the bonds.", "properties": {}}, "caveats": ["The channel's faces keep much of the shape that the potential gave them. In trials, about three quarters of silicon's bonds to the insulator outlasted the DFT melt, and a third of Ge's and GaAs's. A silica-rich glass may melt only in part, as half or more of a silica layer's bonds outlasted it too.", "A stack has a gap if r²SCAN gives it over 0.3 eV at its one k-point. The others are averaged in, and the mean is unsound if they are the majority.", "By our own rule, a cell is partly crystallised if its cations' strongest Bragg peak is over half a perfect crystal's. Glassy ones have 0.15 to 0.4 of it, and some lie between.", "The hybrid's gaps of these glasses can miss those of real films by about 2 eV either way. Silica's is 9.9 eV against a measured 8.9 (Afanas'ev and Stesmans, 2000)."], "this_stack": {"electron_barrier_ev": 2.183, "hole_barrier_ev": 2.816, "r2scan_gap_at_one_k_point_ev": 1.833}, "mean_of_all_stacks": {"electron_barrier_ev": 2.107, "hole_barrier_ev": 2.893, "percent_with_a_gap": 100.0}, "partly_crystallised": false, "strongest_bragg_peak_of_the_cations": 0.285, "mean_atom_of_the_channel_faces": {"bonds_to_insulator_anions": 2.0, "bonds_to_insulator_cations": 0.0, "bonds_along_the_face": 0.0, "share_with_under_four_bonds": 0.0}, "largest_force_left_ev_angstrom": 0.134, "without_the_dft_melt": {"electron_barrier_ev": 2.512, "hole_barrier_ev": 2.489}, "share_of_face_bonds_that_outlasted_the_dft_melt": 0.29, "share_of_insulator_bonds_that_outlasted_it": 0.18, "oxygen_oxygen_bonds": 0, "structure_from_learned_potential": {"lattice_angstrom": [[11.336, 0.0, 0.0], [0.0, 11.336, 0.0], [0.0, 0.0, 30.439]], "sites_fractional": [["Ga", 0.02, 0.0303, 0.4707], ["Ga", 0.2473, 0.2425, 0.4465], ["Ga", 0.9991, 0.4691, 0.4713], ["Ga", 0.2509, 0.7616, 0.4778], ["Ga", 0.4774, 0.9679, 0.4718], ["Ga", 0.7535, 0.2697, 0.4731], ["Ga", 0.5207, 0.5208, 0.4663], ["Ga", 0.729, 0.7043, 0.4537], ["As", 0.1224, 0.3838, 0.4117], ["As", 0.3873, 0.1085, 0.4172], ["As", 0.1243, 0.8766, 0.4243], ["As", 0.376, 0.6364, 0.4226], ["As", 0.6231, 0.3737, 0.4214], ["As", 0.8665, 0.1277, 0.4255], ["As", 0.6224, 0.8693, 0.4221], ["As", 0.8911, 0.6129, 0.4186], ["Ga", 0.9933, 0.2463, 0.3729], ["Ga", 0.2465, 0.9944, 0.373], ["Ga", 0.0033, 0.7548, 0.3737], ["Ga", 0.2583, 0.5105, 0.3722], ["Ga", 0.5025, 0.2487, 0.3727], ["Ga", 0.7507, 0.9998, 0.3752], ["Ga", 0.4987, 0.7483, 0.3722], ["Ga", 0.7502, 0.4975, 0.3728], ["As", 0.125, 0.125, 0.3259], ["As", 0.375, 0.375, 0.3259], ["As", 0.125, 0.625, 0.3259], ["As", 0.375, 0.875, 0.3259], ["As", 0.625, 0.125, 0.3259], ["As", 0.875, 0.375, 0.3259], ["As", 0.625, 0.625, 0.3259], ["As", 0.875, 0.875, 0.3259], ["Ga", 0.0, 0.0, 0.2793], ["Ga", 0.25, 0.25, 0.2793], ["Ga", 0.0, 0.5, 0.2793], ["Ga", 0.25, 0.75, 0.2793], ["Ga", 0.5, 0.0, 0.2793], ["Ga", 0.75, 0.25, 0.2793], ["Ga", 0.5, 0.5, 0.2793], ["Ga", 0.75, 0.75, 0.2793], ["As", 0.125, 0.375, 0.2328], ["As", 0.375, 0.125, 0.2328], ["As", 0.125, 0.875, 0.2328], ["As", 0.375, 0.625, 0.2328], ["As", 0.625, 0.375, 0.2328], ["As", 0.875, 0.125, 0.2328], ["As", 0.625, 0.875, 0.2328], ["As", 0.875, 0.625, 0.2328], ["Ga", 0.0, 0.25, 0.1862], ["Ga", 0.25, 0.0, 0.1862], ["Ga", 0.0, 0.75, 0.1862], ["Ga", 0.25, 0.5, 0.1862], ["Ga", 0.5, 0.25, 0.1862], ["Ga", 0.75, 0.0, 0.1862], ["Ga", 0.5, 0.75, 0.1862], ["Ga", 0.75, 0.5, 0.1862], ["As", 0.125, 0.125, 0.1397], ["As", 0.375, 0.375, 0.1397], ["As", 0.125, 0.625, 0.1397], ["As", 0.375, 0.875, 0.1397], ["As", 0.625, 0.125, 0.1397], ["As", 0.875, 0.375, 0.1397], ["As", 0.625, 0.625, 0.1397], ["As", 0.875, 0.875, 0.1397], ["Ga", 0.0015, 0.001, 0.0922], ["Ga", 0.2454, 0.2533, 0.0943], ["Ga", 0.9974, 0.5026, 0.0935], ["Ga", 0.2494, 0.7533, 0.0958], ["Ga", 0.4997, 0.0076, 0.0931], ["Ga", 0.7496, 0.2491, 0.0888], ["Ga", 0.51, 0.4981, 0.0921], ["Ga", 0.75, 0.7555, 0.0901], ["As", 0.1283, 0.3835, 0.0481], ["As", 0.3723, 0.1384, 0.0457], ["As", 0.1358, 0.8795, 0.0458], ["As", 0.3829, 0.6357, 0.0537], ["As", 0.6365, 0.3867, 0.038], ["As", 0.8827, 0.1209, 0.0421], ["As", 0.6311, 0.8968, 0.0461], ["As", 0.8886, 0.6293, 0.0419], ["Ga", 0.9949, 0.2695, 0.0018], ["Ga", 0.2781, 0.9883, 0.9999], ["Ga", 0.06, 0.7173, 0.0017], ["Ga", 0.2616, 0.5166, 0.0081], ["Ga", 0.4612, 0.2964, 0.0019], ["Ga", 0.7592, 0.0016, 0.9903], ["Ga", 0.4919, 0.7724, 0.0081], ["Ga", 0.7942, 0.4983, 0.9878], ["O", 0.1764, 0.2579, 0.6512], ["O", 0.9379, 0.1724, 0.6593], ["O", 0.0719, 0.2345, 0.9479], ["O", 0.0231, 0.7757, 0.5914], ["O", 0.248, 0.8084, 0.6887], ["O", 0.3833, 0.7639, 0.7959], ["Hf", 0.4678, 0.6299, 0.7582], ["Hf", 0.7267, 0.4772, 0.7439], ["O", 0.5411, 0.5476, 0.6208], ["Hf", 0.6362, 0.9291, 0.7104], ["O", 0.0182, 0.9745, 0.7223], ["O", 0.3284, 0.3655, 0.8672], ["O", 0.7616, 0.6012, 0.6894], ["O", 0.7359, 0.6784, 0.6004], ["O", 0.3072, 0.2438, 0.7748], ["Hf", 0.1664, 0.6639, 0.9036], ["O", 0.7762, 0.5726, 0.9331], ["O", 0.1352, 0.8015, 0.5224], ["O", 0.5856, 0.8415, 0.8296], ["O", 0.7832, 0.8176, 0.8761], ["Hf", 0.8597, 0.7897, 0.624], ["O", 0.8327, 0.9381, 0.5943], ["Hf", 0.784, 0.2386, 0.6857], ["Hf", 0.2929, 0.4606, 0.5322], ["O", 0.682, 0.2295, 0.5245], ["O", 0.2897, 0.3058, 0.4998], ["Hf", 0.68, 0.7334, 0.9274], ["O", 0.9448, 0.1622, 0.7904], ["O", 0.6244, 0.6392, 0.8705], ["O", 0.8742, 0.3715, 0.4918], ["O", 0.4827, 0.0032, 0.6941], ["O", 0.244, 0.3292, 0.5794], ["O", 0.7228, 0.8328, 0.667], ["O", 0.1704, 0.0588, 0.8379], ["O", 0.2253, 0.5581, 0.5847], ["O", 0.7284, 0.2788, 0.7492], ["Hf", 0.8688, 0.9879, 0.7658], ["O", 0.551, 0.515, 0.7106], ["O", 0.5179, 0.8055, 0.9115], ["Hf", 0.2773, 0.4703, 0.8172], ["Hf", 0.9333, 0.8577, 0.9064], ["O", 0.0145, 0.0411, 0.5351], ["Hf", 0.7824, 0.2411, 0.8113], ["O", 0.2949, 0.8117, 0.8798], ["O", 0.6388, 0.1995, 0.8493], ["O", 0.3956, 0.2651, 0.6942], ["Hf", 0.0992, 0.8078, 0.7192], ["O", 0.47, 0.4932, 0.5255], ["Hf", 0.9088, 0.0928, 0.5974], ["O", 0.0721, 0.6435, 0.7432], ["O", 0.7139, 0.4177, 0.8096], ["Hf", 0.4504, 0.7103, 0.8574], ["O", 0.1822, 0.626, 0.9749], ["Hf", 0.4273, 0.4305, 0.9123], ["O", 0.363, 0.8682, 0.4998], ["Hf", 0.6197, 0.206, 0.9149], ["O", 0.1267, 0.1567, 0.4755], ["Hf", 0.1316, 0.2264, 0.5366], ["O", 0.0424, 0.7605, 0.8668], ["Hf", 0.3692, 0.9035, 0.6565], ["O", 0.3549, 0.5949, 0.902], ["O", 0.5016, 0.8128, 0.6283], ["O", 0.5335, 0.7373, 0.5473], ["Hf", 0.9499, 0.5609, 0.7014], ["O", 0.1416, 0.3866, 0.7866], ["O", 0.6435, 0.3216, 0.6591], ["O", 0.8544, 0.3982, 0.6977], ["O", 0.853, 0.6145, 0.8405], ["O", 0.1304, 0.8186, 0.7859], ["Hf", 0.613, 0.5949, 0.5603], ["O", 0.9014, 0.3792, 0.9688], ["Hf", 0.6179, 0.6769, 0.6624], ["Hf", 0.2373, 0.3621, 0.7212], ["O", 0.8475, 0.3415, 0.8717], ["O", 0.752, 0.1682, 0.6153], ["O", 0.539, 0.0002, 0.5249], ["Hf", 0.9949, 0.3637, 0.9082], ["O", 0.4429, 0.5574, 0.8211], ["O", 0.3932, 0.884, 0.9786], ["Hf", 0.4046, 0.9418, 0.9116], ["O", 0.4032, 0.9911, 0.8459], ["O", 0.5293, 0.7594, 0.7135], ["O", 0.0032, 0.5087, 0.6048], ["O", 0.0507, 0.0027, 0.6245], ["Hf", 0.4846, 0.4056, 0.6613], ["O", 0.7993, 0.8659, 0.957], ["Hf", 0.1606, 0.4319, 0.6283], ["O", 0.2829, 0.9993, 0.7579], ["Hf", 0.268, 0.9053, 0.8112], ["O", 0.5964, 0.6775, 0.9794], ["O", 0.4689, 0.2525, 0.943], ["O", 0.6422, 0.6268, 0.7775], ["Hf", 0.0943, 0.1074, 0.6807], ["O", 0.9732, 0.2559, 0.5705], ["O", 0.6579, 0.5984, 0.491], ["Hf", 0.3957, 0.1193, 0.7381], ["O", 0.2574, 0.0355, 0.9386], ["Hf", 0.7357, 0.7507, 0.814], ["O", 0.085, 0.2599, 0.8642], ["O", 0.7678, 0.0583, 0.7144], ["O", 0.7634, 0.053, 0.8139], ["Hf", 0.7376, 0.4958, 0.8678], ["O", 0.3113, 0.4555, 0.6633], ["O", 0.2686, 0.0613, 0.6685], ["O", 0.0957, 0.4547, 0.6907], ["Hf", 0.4558, 0.8879, 0.5635], ["O", 0.5369, 0.0728, 0.7721], ["O", 0.7328, 0.4295, 0.573], ["Hf", 0.5827, 0.0208, 0.8315], ["O", 0.1727, 0.6015, 0.8358], ["O", 0.286, 0.867, 0.5941], ["O", 0.6027, 0.4004, 0.902], ["Hf", 0.0116, 0.6728, 0.8068], ["Hf", 0.0892, 0.6444, 0.5532], ["O", 0.9047, 0.8171, 0.7934], ["O", 0.0462, 0.7729, 0.9458], ["O", 0.9856, 0.0206, 0.905], ["Hf", 0.6436, 0.2755, 0.5846], ["Hf", 0.1247, 0.2084, 0.7981], ["O", 0.7215, 0.8735, 0.7621], ["O", 0.7246, 0.1329, 0.9573], ["O", 0.2211, 0.1004, 0.5705], ["O", 0.9478, 0.578, 0.5219], ["O", 0.552, 0.0431, 0.9026], ["Hf", 0.132, 0.9248, 0.5718], ["O", 0.432, 0.036, 0.6077], ["O", 0.1194, 0.2137, 0.7314], ["O", 0.9673, 0.7366, 0.6771], ["O", 0.4704, 0.2928, 0.6038], ["Hf", 0.9081, 0.4229, 0.5573], ["O", 0.8813, 0.5547, 0.7618], ["O", 0.3661, 0.4225, 0.9766], ["O", 0.0748, 0.5124, 0.9068], ["Hf", 0.3283, 0.1766, 0.6173], ["Hf", 0.1276, 0.111, 0.9002], ["O", 0.0906, 0.4088, 0.5233], ["O", 0.3292, 0.5005, 0.7523], ["O", 0.2164, 0.6025, 0.5014]]}, "structure_after_r2scan_melt": {"lattice_angstrom": [[11.336, 0.0, 0.0], [0.0, 11.336, 0.0], [0.0, 0.0, 30.439]], "sites_fractional": [["Ga", 0.0027, 0.0361, 0.4637], ["Ga", 0.2382, 0.2383, 0.458], ["Ga", 0.986, 0.4598, 0.4717], ["Ga", 0.2669, 0.7638, 0.4762], ["Ga", 0.4885, 0.968, 0.4654], ["Ga", 0.7592, 0.2802, 0.4639], ["Ga", 0.5116, 0.5386, 0.4744], ["Ga", 0.7331, 0.7376, 0.4612], ["As", 0.1179, 0.3723, 0.4169], ["As", 0.3807, 0.1157, 0.4209], ["As", 0.1244, 0.8796, 0.4279], ["As", 0.3665, 0.6282, 0.4234], ["As", 0.6179, 0.3934, 0.4242], ["As", 0.8667, 0.1392, 0.4167], ["As", 0.6254, 0.8739, 0.4145], ["As", 0.882, 0.617, 0.4248], ["Ga", 0.9972, 0.2471, 0.3696], ["Ga", 0.2483, 0.9932, 0.3746], ["Ga", 0.0019, 0.7499, 0.3753], ["Ga", 0.2481, 0.5017, 0.3732], ["Ga", 0.4998, 0.2549, 0.3748], ["Ga", 0.7492, 0.0043, 0.371], ["Ga", 0.4938, 0.7455, 0.3726], ["Ga", 0.7523, 0.5044, 0.3749], ["As", 0.125, 0.125, 0.3259], ["As", 0.375, 0.375, 0.3259], ["As", 0.125, 0.625, 0.3259], ["As", 0.375, 0.875, 0.3259], ["As", 0.625, 0.125, 0.3259], ["As", 0.875, 0.375, 0.3259], ["As", 0.625, 0.625, 0.3259], ["As", 0.875, 0.875, 0.3259], ["Ga", 0.0, 0.0, 0.2793], ["Ga", 0.25, 0.25, 0.2793], ["Ga", 0.0, 0.5, 0.2793], ["Ga", 0.25, 0.75, 0.2793], ["Ga", 0.5, 0.0, 0.2793], ["Ga", 0.75, 0.25, 0.2793], ["Ga", 0.5, 0.5, 0.2793], ["Ga", 0.75, 0.75, 0.2793], ["As", 0.125, 0.375, 0.2328], ["As", 0.375, 0.125, 0.2328], ["As", 0.125, 0.875, 0.2328], ["As", 0.375, 0.625, 0.2328], ["As", 0.625, 0.375, 0.2328], ["As", 0.875, 0.125, 0.2328], ["As", 0.625, 0.875, 0.2328], ["As", 0.875, 0.625, 0.2328], ["Ga", 0.0, 0.25, 0.1862], ["Ga", 0.25, 0.0, 0.1862], ["Ga", 0.0, 0.75, 0.1862], ["Ga", 0.25, 0.5, 0.1862], ["Ga", 0.5, 0.25, 0.1862], ["Ga", 0.75, 0.0, 0.1862], ["Ga", 0.5, 0.75, 0.1862], ["Ga", 0.75, 0.5, 0.1862], ["As", 0.125, 0.125, 0.1397], ["As", 0.375, 0.375, 0.1397], ["As", 0.125, 0.625, 0.1397], ["As", 0.375, 0.875, 0.1397], ["As", 0.625, 0.125, 0.1397], ["As", 0.875, 0.375, 0.1397], ["As", 0.625, 0.625, 0.1397], ["As", 0.875, 0.875, 0.1397], ["Ga", 0.9991, 0.0007, 0.0905], ["Ga", 0.2476, 0.249, 0.0919], ["Ga", 0.0021, 0.4981, 0.0928], ["Ga", 0.2454, 0.7501, 0.0923], ["Ga", 0.5044, 0.9942, 0.0908], ["Ga", 0.7443, 0.2468, 0.0918], ["Ga", 0.5036, 0.4953, 0.0905], ["Ga", 0.7488, 0.7462, 0.092], ["As", 0.117, 0.3746, 0.0435], ["As", 0.3791, 0.1261, 0.0445], ["As", 0.1197, 0.8705, 0.0435], ["As", 0.3696, 0.612, 0.0505], ["As", 0.6266, 0.3729, 0.0394], ["As", 0.8617, 0.1184, 0.0443], ["As", 0.6178, 0.8615, 0.0437], ["As", 0.8769, 0.6187, 0.0454], ["Ga", 0.9752, 0.2545, 0.9988], ["Ga", 0.2842, 0.9716, 0.0034], ["Ga", 0.9787, 0.7497, 0.9938], ["Ga", 0.2465, 0.5041, 0.999], ["Ga", 0.4652, 0.2805, 0.9952], ["Ga", 0.7527, 0.9721, 0.9951], ["Ga", 0.4814, 0.734, 0.001], ["Ga", 0.7887, 0.4694, 0.9986], ["O", 0.1425, 0.0154, 0.5839], ["O", 0.7356, 0.511, 0.944], ["O", 0.9287, 0.4829, 0.8724], ["O", 0.8234, 0.3324, 0.6435], ["O", 0.2675, 0.9053, 0.6347], ["O", 0.9165, 0.0765, 0.7967], ["Hf", 0.634, 0.5263, 0.8064], ["Hf", 0.6505, 0.3041, 0.6221], ["O", 0.2289, 0.4895, 0.5822], ["Hf", 0.4509, 0.7131, 0.7525], ["O", 0.7179, 0.9833, 0.6713], ["O", 0.3481, 0.3859, 0.9758], ["O", 0.7899, 0.7455, 0.6455], ["O", 0.7079, 0.9146, 0.5833], ["O", 0.4519, 0.1029, 0.595], ["Hf", 0.0786, 0.5533, 0.9053], ["O", 0.9933, 0.7594, 0.8535], ["O", 0.9846, 0.7929, 0.5796], ["O", 0.2843, 0.0206, 0.7904], ["O", 0.2637, 0.8564, 0.8661], ["Hf", 0.7496, 0.0533, 0.5375], ["O", 0.0437, 0.8198, 0.6843], ["Hf", 0.5808, 0.0063, 0.6218], ["Hf", 0.0818, 0.6155, 0.5628], ["O", 0.4912, 0.8547, 0.5971], ["O", 0.4165, 0.6234, 0.6209], ["Hf", 0.8908, 0.8255, 0.9069], ["O", 0.1068, 0.1827, 0.7539], ["O", 0.1811, 0.6254, 0.9653], ["O", 0.1774, 0.6955, 0.5178], ["O", 0.6156, 0.6076, 0.7456], ["O", 0.2764, 0.3866, 0.6694], ["O", 0.8346, 0.5563, 0.7013], ["O", 0.1533, 0.4076, 0.9242], ["O", 0.8483, 0.1786, 0.7116], ["O", 0.7055, 0.1466, 0.5933], ["Hf", 0.9303, 0.1911, 0.652], ["O", 0.4489, 0.5793, 0.7975], ["O", 0.8713, 0.8676, 0.9744], ["Hf", 0.2914, 0.5041, 0.8118], ["Hf", 0.0964, 0.0478, 0.9184], ["O", 0.4559, 0.5072, 0.5306], ["Hf", 0.5152, 0.2141, 0.7919], ["O", 0.2203, 0.6588, 0.8863], ["O", 0.0568, 0.157, 0.9634], ["O", 0.9918, 0.4926, 0.616], ["Hf", 0.3756, 0.0272, 0.7283], ["O", 0.5996, 0.6737, 0.4892], ["Hf", 0.0781, 0.1466, 0.5506], ["O", 0.2705, 0.1185, 0.6823], ["O", 0.0148, 0.6634, 0.7675], ["Hf", 0.6032, 0.8607, 0.8461], ["O", 0.5097, 0.6601, 0.9503], ["Hf", 0.6374, 0.6254, 0.9101], ["O", 0.4061, 0.8463, 0.4976], ["Hf", 0.5733, 0.1076, 0.9045], ["O", 0.3166, 0.3213, 0.4995], ["Hf", 0.332, 0.3627, 0.5593], ["O", 0.9764, 0.401, 0.7512], ["Hf", 0.2965, 0.08, 0.6194], ["O", 0.3465, 0.4089, 0.8619], ["O", 0.4855, 0.3568, 0.5966], ["O", 0.6424, 0.6777, 0.5772], ["Hf", 0.1531, 0.7207, 0.7262], ["O", 0.5951, 0.6795, 0.8491], ["O", 0.1223, 0.1441, 0.4868], ["O", 0.809, 0.6435, 0.8058], ["O", 0.6513, 0.0423, 0.846], ["O", 0.3215, 0.8539, 0.7218], ["Hf", 0.6812, 0.6213, 0.6851], ["O", 0.8759, 0.3536, 0.9651], ["Hf", 0.8629, 0.878, 0.6771], ["Hf", 0.1605, 0.7474, 0.831], ["O", 0.8823, 0.2609, 0.8439], ["O", 0.5903, 0.9791, 0.5137], ["O", 0.7099, 0.4234, 0.5738], ["Hf", 0.8011, 0.3749, 0.898], ["O", 0.2592, 0.6835, 0.7809], ["O", 0.3565, 0.8304, 0.9843], ["Hf", 0.2382, 0.793, 0.9332], ["O", 0.5393, 0.7476, 0.6916], ["O", 0.4651, 0.9726, 0.6704], ["O", 0.9597, 0.2383, 0.5832], ["O", 0.6224, 0.4852, 0.6503], ["Hf", 0.2538, 0.5432, 0.6467], ["O", 0.6595, 0.0279, 0.9506], ["Hf", 0.9676, 0.4595, 0.6827], ["O", 0.1067, 0.5684, 0.6917], ["Hf", 0.9407, 0.5216, 0.802], ["O", 0.72, 0.7778, 0.9102], ["O", 0.255, 0.9815, 0.9426], ["O", 0.8277, 0.8634, 0.7392], ["Hf", 0.2268, 0.2828, 0.7197], ["O", 0.8651, 0.3676, 0.4975], ["O", 0.2474, 0.409, 0.7635], ["Hf", 0.3206, 0.032, 0.8556], ["O", 0.9154, 0.0099, 0.8995], ["Hf", 0.82, 0.0907, 0.8541], ["O", 0.5463, 0.3777, 0.7942], ["O", 0.7193, 0.2142, 0.8958], ["O", 0.5127, 0.8343, 0.7916], ["Hf", 0.8943, 0.7931, 0.7939], ["O", 0.3123, 0.6563, 0.6953], ["O", 0.1627, 0.6954, 0.6168], ["O", 0.7879, 0.4203, 0.7922], ["Hf", 0.4023, 0.7927, 0.6548], ["O", 0.9621, 0.6686, 0.9372], ["O", 0.0514, 0.2895, 0.6763], ["Hf", 0.6824, 0.1038, 0.7172], ["O", 0.669, 0.466, 0.8694], ["O", 0.6971, 0.1755, 0.5015], ["O", 0.2397, 0.1628, 0.8953], ["Hf", 0.0922, 0.0423, 0.7888], ["Hf", 0.8124, 0.7465, 0.574], ["O", 0.0833, 0.8642, 0.7783], ["O", 0.1163, 0.5453, 0.8328], ["O", 0.12, 0.0358, 0.8516], ["Hf", 0.5456, 0.533, 0.5885], ["Hf", 0.8679, 0.2648, 0.7753], ["O", 0.4775, 0.9483, 0.8817], ["O", 0.4662, 0.2227, 0.9374], ["O", 0.2288, 0.2224, 0.5797], ["O", 0.9306, 0.0474, 0.5205], ["O", 0.0755, 0.8625, 0.93], ["Hf", 0.0974, 0.8676, 0.6226], ["O", 0.7612, 0.8179, 0.5145], ["O", 0.9588, 0.0062, 0.6445], ["O", 0.3764, 0.2104, 0.7485], ["O", 0.5374, 0.0578, 0.7518], ["Hf", 0.8863, 0.4163, 0.5678], ["O", 0.7964, 0.8811, 0.8403], ["O", 0.4483, 0.1632, 0.8492], ["O", 0.6991, 0.1964, 0.7763], ["Hf", 0.5661, 0.8136, 0.5383], ["Hf", 0.305, 0.3176, 0.913], ["O", 0.0481, 0.4586, 0.5281], ["O", 0.6028, 0.1925, 0.6716], ["O", 0.8858, 0.5973, 0.5531]]}, "structure_after_r2scan": {"lattice_angstrom": [[11.336, 0.0, 0.0], [0.0, 11.336, 0.0], [0.0, 0.0, 30.439]], "sites_fractional": [["Ga", 0.0079, 0.0409, 0.4641], ["Ga", 0.2441, 0.2423, 0.4583], ["Ga", 0.9876, 0.4623, 0.4722], ["Ga", 0.27, 0.7687, 0.4755], ["Ga", 0.4909, 0.9718, 0.4648], ["Ga", 0.7631, 0.284, 0.4641], ["Ga", 0.5066, 0.5415, 0.4741], ["Ga", 0.7332, 0.7361, 0.462], ["As", 0.122, 0.3765, 0.4173], ["As", 0.3816, 0.1171, 0.4204], ["As", 0.1269, 0.8837, 0.4272], ["As", 0.3675, 0.6317, 0.4225], ["As", 0.617, 0.3954, 0.4243], ["As", 0.8709, 0.1409, 0.4161], ["As", 0.6282, 0.8742, 0.4143], ["As", 0.8825, 0.6172, 0.4255], ["Ga", 0.0023, 0.2525, 0.3699], ["Ga", 0.2486, 0.9979, 0.3737], ["Ga", 0.0027, 0.752, 0.3768], ["Ga", 0.251, 0.504, 0.3733], ["Ga", 0.505, 0.2547, 0.3752], ["Ga", 0.7527, 0.004, 0.3712], ["Ga", 0.497, 0.7469, 0.3723], ["Ga", 0.7512, 0.5032, 0.3744], ["As", 0.125, 0.125, 0.3259], ["As", 0.375, 0.375, 0.3259], ["As", 0.125, 0.625, 0.3259], ["As", 0.375, 0.875, 0.3259], ["As", 0.625, 0.125, 0.3259], ["As", 0.875, 0.375, 0.3259], ["As", 0.625, 0.625, 0.3259], ["As", 0.875, 0.875, 0.3259], ["Ga", 0.0, 0.0, 0.2793], ["Ga", 0.25, 0.25, 0.2793], ["Ga", 0.0, 0.5, 0.2793], ["Ga", 0.25, 0.75, 0.2793], ["Ga", 0.5, 0.0, 0.2793], ["Ga", 0.75, 0.25, 0.2793], ["Ga", 0.5, 0.5, 0.2793], ["Ga", 0.75, 0.75, 0.2793], ["As", 0.125, 0.375, 0.2328], ["As", 0.375, 0.125, 0.2328], ["As", 0.125, 0.875, 0.2328], ["As", 0.375, 0.625, 0.2328], ["As", 0.625, 0.375, 0.2328], ["As", 0.875, 0.125, 0.2328], ["As", 0.625, 0.875, 0.2328], ["As", 0.875, 0.625, 0.2328], ["Ga", 0.0, 0.25, 0.1862], ["Ga", 0.25, 0.0, 0.1862], ["Ga", 0.0, 0.75, 0.1862], ["Ga", 0.25, 0.5, 0.1862], ["Ga", 0.5, 0.25, 0.1862], ["Ga", 0.75, 0.0, 0.1862], ["Ga", 0.5, 0.75, 0.1862], ["Ga", 0.75, 0.5, 0.1862], ["As", 0.125, 0.125, 0.1397], ["As", 0.375, 0.375, 0.1397], ["As", 0.125, 0.625, 0.1397], ["As", 0.375, 0.875, 0.1397], ["As", 0.625, 0.125, 0.1397], ["As", 0.875, 0.375, 0.1397], ["As", 0.625, 0.625, 0.1397], ["As", 0.875, 0.875, 0.1397], ["Ga", 0.9996, 0.0, 0.0904], ["Ga", 0.246, 0.2514, 0.0911], ["Ga", 0.0037, 0.4984, 0.0932], ["Ga", 0.2468, 0.751, 0.0926], ["Ga", 0.5055, 0.9978, 0.0918], ["Ga", 0.7482, 0.2448, 0.0911], ["Ga", 0.5057, 0.4952, 0.0933], ["Ga", 0.7503, 0.7463, 0.0921], ["As", 0.1207, 0.3786, 0.0432], ["As", 0.3818, 0.1299, 0.0446], ["As", 0.1225, 0.8706, 0.0423], ["As", 0.3734, 0.6168, 0.0516], ["As", 0.6277, 0.3742, 0.0417], ["As", 0.8674, 0.1188, 0.0433], ["As", 0.6249, 0.8652, 0.044], ["As", 0.8798, 0.6192, 0.0453], ["Ga", 0.9829, 0.258, 0.9987], ["Ga", 0.2872, 0.9743, 0.0035], ["Ga", 0.9807, 0.7517, 0.9933], ["Ga", 0.2505, 0.5118, 0.999], ["Ga", 0.4694, 0.2856, 0.9963], ["Ga", 0.7585, 0.974, 0.9953], ["Ga", 0.4865, 0.7383, 0.0028], ["Ga", 0.7904, 0.4665, 0.9989], ["O", 0.1553, 0.0129, 0.5814], ["O", 0.7526, 0.5193, 0.9444], ["O", 0.9404, 0.4928, 0.8717], ["O", 0.8333, 0.3366, 0.6412], ["O", 0.2747, 0.912, 0.638], ["O", 0.9303, 0.0876, 0.7964], ["Hf", 0.6436, 0.5339, 0.8068], ["Hf", 0.6575, 0.3086, 0.6219], ["O", 0.2369, 0.4981, 0.5812], ["Hf", 0.4676, 0.7276, 0.7535], ["O", 0.7286, 0.9909, 0.6701], ["O", 0.3549, 0.3958, 0.9757], ["O", 0.7984, 0.75, 0.6458], ["O", 0.7122, 0.9155, 0.5824], ["O", 0.4614, 0.1081, 0.5955], ["Hf", 0.0894, 0.5623, 0.9042], ["O", 0.0045, 0.7705, 0.8523], ["O", 0.9898, 0.7963, 0.5798], ["O", 0.2994, 0.0306, 0.7915], ["O", 0.2768, 0.8664, 0.8669], ["Hf", 0.7557, 0.0527, 0.5365], ["O", 0.0525, 0.8256, 0.6831], ["Hf", 0.5928, 0.0116, 0.6213], ["Hf", 0.0888, 0.6181, 0.5629], ["O", 0.4959, 0.8612, 0.5969], ["O", 0.426, 0.6279, 0.6207], ["Hf", 0.9027, 0.8359, 0.9055], ["O", 0.1235, 0.1897, 0.7523], ["O", 0.1882, 0.6363, 0.9648], ["O", 0.1759, 0.699, 0.5163], ["O", 0.6307, 0.6186, 0.7464], ["O", 0.2924, 0.3964, 0.6682], ["O", 0.8454, 0.5575, 0.6995], ["O", 0.1614, 0.416, 0.9239], ["O", 0.8637, 0.1819, 0.7122], ["O", 0.707, 0.1469, 0.5924], ["Hf", 0.9428, 0.1968, 0.652], ["O", 0.4567, 0.5894, 0.7952], ["O", 0.8744, 0.8711, 0.9734], ["Hf", 0.3024, 0.5139, 0.8111], ["Hf", 0.1084, 0.0562, 0.9183], ["O", 0.4617, 0.5044, 0.5315], ["Hf", 0.528, 0.2215, 0.7925], ["O", 0.2301, 0.6681, 0.8858], ["O", 0.068, 0.1666, 0.9626], ["O", 0.0013, 0.4988, 0.6156], ["Hf", 0.3892, 0.0373, 0.7279], ["O", 0.5955, 0.6756, 0.4893], ["Hf", 0.0867, 0.1482, 0.5509], ["O", 0.2859, 0.1311, 0.6816], ["O", 0.0244, 0.6689, 0.7662], ["Hf", 0.6207, 0.8668, 0.8495], ["O", 0.5205, 0.6615, 0.9516], ["Hf", 0.648, 0.6309, 0.9112], ["O", 0.4085, 0.8497, 0.4976], ["Hf", 0.5845, 0.1175, 0.9056], ["O", 0.3201, 0.3201, 0.501], ["Hf", 0.3401, 0.3685, 0.5604], ["O", 0.9884, 0.4085, 0.7521], ["Hf", 0.3059, 0.0848, 0.6189], ["O", 0.3527, 0.4193, 0.8618], ["O", 0.4921, 0.3606, 0.5979], ["O", 0.6479, 0.6817, 0.5759], ["Hf", 0.1594, 0.7284, 0.7256], ["O", 0.6014, 0.6824, 0.8502], ["O", 0.1274, 0.1476, 0.4868], ["O", 0.8209, 0.6535, 0.805], ["O", 0.6649, 0.0507, 0.8475], ["O", 0.3457, 0.8629, 0.7253], ["Hf", 0.6922, 0.6264, 0.6854], ["O", 0.8813, 0.3542, 0.9656], ["Hf", 0.8727, 0.8863, 0.6766], ["Hf", 0.1719, 0.7596, 0.8312], ["O", 0.8968, 0.2694, 0.844], ["O", 0.5927, 0.9816, 0.514], ["O", 0.7143, 0.4247, 0.5726], ["Hf", 0.8129, 0.3838, 0.8974], ["O", 0.269, 0.6948, 0.7809], ["O", 0.3636, 0.8334, 0.9833], ["Hf", 0.2473, 0.799, 0.9326], ["O", 0.5532, 0.7547, 0.6909], ["O", 0.4772, 0.9812, 0.6708], ["O", 0.9696, 0.2435, 0.5831], ["O", 0.6306, 0.4945, 0.6498], ["Hf", 0.266, 0.5544, 0.6458], ["O", 0.665, 0.034, 0.9521], ["Hf", 0.983, 0.467, 0.6817], ["O", 0.1188, 0.5759, 0.6912], ["Hf", 0.9518, 0.5297, 0.802], ["O", 0.7281, 0.7878, 0.9081], ["O", 0.2637, 0.9902, 0.9429], ["O", 0.8401, 0.8758, 0.7386], ["Hf", 0.2422, 0.2916, 0.7189], ["O", 0.8685, 0.3704, 0.498], ["O", 0.2559, 0.4186, 0.7633], ["Hf", 0.3325, 0.0398, 0.857], ["O", 0.927, 0.0199, 0.8998], ["Hf", 0.8329, 0.0994, 0.8535], ["O", 0.5555, 0.3857, 0.7963], ["O", 0.7313, 0.2215, 0.8963], ["O", 0.5386, 0.8436, 0.7927], ["Hf", 0.906, 0.8019, 0.7928], ["O", 0.3183, 0.6739, 0.6932], ["O", 0.1748, 0.7021, 0.6149], ["O", 0.7981, 0.43, 0.7929], ["Hf", 0.4137, 0.8014, 0.6549], ["O", 0.9683, 0.6781, 0.9364], ["O", 0.0643, 0.2979, 0.6748], ["Hf", 0.6958, 0.1105, 0.718], ["O", 0.6801, 0.476, 0.8712], ["O", 0.7025, 0.1797, 0.5016], ["O", 0.2529, 0.1718, 0.8952], ["Hf", 0.1072, 0.0502, 0.7883], ["Hf", 0.8181, 0.7504, 0.5745], ["O", 0.0948, 0.8729, 0.7768], ["O", 0.1266, 0.5585, 0.832], ["O", 0.133, 0.0437, 0.8513], ["Hf", 0.5552, 0.5367, 0.5883], ["Hf", 0.8814, 0.2728, 0.7756], ["O", 0.49, 0.9587, 0.8832], ["O", 0.4764, 0.2359, 0.9377], ["O", 0.2356, 0.2241, 0.581], ["O", 0.9367, 0.0499, 0.522], ["O", 0.0854, 0.872, 0.9295], ["Hf", 0.1079, 0.8689, 0.6209], ["O", 0.7662, 0.8176, 0.5142], ["O", 0.9712, 0.0139, 0.6431], ["O", 0.3899, 0.221, 0.7494], ["O", 0.5512, 0.0642, 0.7524], ["Hf", 0.8936, 0.4193, 0.5685], ["O", 0.8111, 0.8898, 0.8393], ["O", 0.4598, 0.171, 0.8496], ["O", 0.7124, 0.2078, 0.7758], ["Hf", 0.5684, 0.8165, 0.5378], ["Hf", 0.3137, 0.3277, 0.913], ["O", 0.0523, 0.4635, 0.528], ["O", 0.6171, 0.2048, 0.674], ["O", 0.8892, 0.6009, 0.5536]]}, "definitions": "The barrier for holes is the channel's valence edge less the insulator's, and that for electrons is the insulator's conduction edge less the channel's. By our own rule, the glass's valence edge passes over one filled level for every 20 anions, which in oxides usually puts it 0.2 to 0.7 eV under the highest, and with nitrogen can put it further. Its conduction edge passes over up to as many empty levels that are spread over fewer than ten atoms.", "run_times": ["r²SCAN and HSE06 on the channel's crystal in our DFT code (8 atoms): 46 s on 16 vCPUs (Intel Xeon).", "melt, quench and vibrations of the glass with PET-MAD, 6 runs (99 atoms): 858 to 1,550 s each on 4 vCPUs (AMD EPYC, Intel Xeon).", "r²SCAN relaxation of the glass in our DFT code, 6 runs (99 atoms): 121 to 575 s each on 16 vCPUs (AMD EPYC, Intel Xeon).", "levels of the glass in our DFT code, once with HSE06 and twice with dielectric-dependent PBE0, 6 runs (99 atoms): 457 to 883 s each on 16 vCPUs (AMD EPYC, Intel Xeon).", "melt and quench of the insulator on the channel with PET-MAD, 4 runs (226 atoms): 659 to 1,339 s each on 16 vCPUs (AMD EPYC, Intel Xeon).", "r²SCAN dynamics of the stack in our DFT code, 156 runs (226 atoms): 999 to 6,474 s each on 16 vCPUs (AMD EPYC, Intel Xeon).", "r²SCAN relaxation of the stack in our DFT code, 8 runs (226 atoms): 208 to 489 s each on 16 vCPUs (AMD EPYC, Intel Xeon)."]}